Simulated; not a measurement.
{"material": "amorphous SiO₂/largely crystalline HfO₂ with an oxide layer of 75% Lu and 25% Ti", "family": "dipole layers between amorphous silica and largely crystalline hafnia", "design": {"dopant": "Lu", "codopant": "Ti", "share": 25}, "added_cations_1e14_per_cm2": {"Lu": 5.44, "Ti": 1.81}, "method": "Learned potentials made this structure. NEP89 quenched the two films, and PET-MAD relaxed them, and then, with every mass set to 25 u, melted the middle of the stack at 5000 K, held it at 3200 K for 4.5 ps, cooled it to 1400 K in 9 ps and then to 100 K, and relaxed it. r²SCAN at 500 eV (PAW, Γ point, dipole correction) then relaxed it for up to 12 steps, towards 0.12 eV/Å. Atoms tagged 0 stayed where the potentials put them, and those tagged 2 moved as one body. The undoped stacks' and crystalline oxides' values were calculated beforehand in the DFT code, with the same PAW files. A threshold shift is the vacuum step of a blank, which is the same stack with a layer of HfO₂, less this stack's.", "check_against_measurements": "This method missed its check: for six elements, differences between mean shifts were 0.32 V off, where 0.25 was allowed and predicting no change gives 0.44. That supports a large change's direction, and not its size. The other quantities are unchecked. No measured shift was compared for Lu. Measured with Ti alone, in other stacks: about +0.25 V for 1 nm of its oxide (Maeng et al., Applied Physics Letters 96, 082905, 2010).", "limits": "There is no silicon channel, gate metal or fixed charge, and the layer was put at the interface by hand. The potentials have no explicit long-range electrostatics. PET-MAD's energies favour large dipoles more than r²SCAN's do, so it probably exaggerates differences between layers. The slab's free faces can set its gap. The melt's height is fixed by an assumed volume for each oxide, which the added thickness mostly repeats.", "note": "This is one small glass. Its step scatters from glass to glass by 0.6 to 1.2 V, depending on the layer, so only the mean of many is a prediction. A state's shares are as the DFT code divides it among the atoms, and another division would give other shares.", "zero_of_the_shifts": "The blank only adds HfO₂ to HfO₂, which should shift nothing, yet its vacuum step lies 0.26 ± 0.05 V from that of the stack with no layer, for an unknown cause. So the zero of these shifts is unsure by about that much, and those from the blank were mostly more negative than the measured ones. This layer's mean shift is negative from the blank and positive from the stack with no layer, so the calculation doesn't show which way it moves a threshold.", "threshold_shift_of_all_cells_V": {"mean": -0.221, "standard_error": 0.071, "cells": 128, "mean_from_the_stack_with_no_layer": 0.044}, "r2SCAN": {"vacuum_step_hafnia_less_silica_eV": -1.434, "slab_gap_eV": 3.159, "highest_filled_state_shares": {"O": 0.9, "Si": 0.01, "Hf": 0.01, "Lu": 0.07, "Ti": 0.0}, "lowest_empty_state_shares": {"O": 0.19, "Si": 0.0, "Hf": 0.04, "Lu": 0.01, "Ti": 0.77}, "threshold_shift_V": 0.006, "largest_force_left_eV_per_angstrom": 0.119, "dopants": {"Lu": {"effective_coordination_number": 5.26, "oxygen_bond_angstrom": 2.2, "share_of_its_oxygens_on_Si": 0.37, "share_of_its_oxygens_on_Hf": 0.7}, "Ti": {"effective_coordination_number": 4.83, "oxygen_bond_angstrom": 1.911, "share_of_its_oxygens_on_Si": 0.0, "share_of_its_oxygens_on_Hf": 1.0}}, "Si_O_Si_bridges": 41, "oxygens_on_one_Si": 14, "O_O_bonds": 0}, "structure_from_the_learned_potentials": {"cell_angstrom": [10.5, 10.5, 29.0], "elements": "O Si Si Si O O O Si O O O Si Si O Si O Si Si Si O Si O O Si O O O Si Si O O O O O Si O O Si O O Si O O O O Si O O Si O O O O Si O Si O O O Si Si O O Si O O O O O O O O O O O O O O O Hf O O O Hf O O O Hf O O Hf O Hf O O O O Hf O O O Hf O O Hf O O Hf Hf Hf O O O Hf O Hf O O O O O Hf Hf Hf Hf O O O Hf Hf O O Hf O O O Hf Hf Hf O Hf O O O Lu O O Lu O O Ti O O O O Lu O Lu Ti Lu Lu O O O O", "tags": "001111000001101110010001101001100011101001111100110101001111100011011110122121111112121212212111211222211221211221212212121221111222122211212221111111111111111111111", "positions_angstrom": [[3.377, 3.662, 5.921], [4.443, 4.417, 6.905], [6.977, 6.405, 9.19], [8.85, 4.864, 17.512], [1.115, 4.962, 12.18], [10.086, 7.586, 11.926], [4.053, 10.207, 8.369], [3.452, 9.07, 7.367], [10.32, 10.194, 5.734], [0.429, 7.787, 7.018], [9.6, 4.135, 7.232], [3.185, 9.897, 12.302], [4.759, 0.197, 9.771], [0.727, 4.237, 5.277], [2.531, 5.426, 13.038], [4.147, 1.675, 9.772], [0.746, 8.54, 11.274], [1.226, 7.245, 8.366], [0.24, 4.218, 8.351], [7.388, 0.436, 14.175], [5.361, 7.169, 6.849], [0.87, 9.965, 8.189], [9.397, 2.346, 5.244], [8.418, 7.74, 11.633], [0.916, 1.3, 9.88], [4.699, 8.564, 6.462], [8.86, 4.376, 13.381], [9.644, 3.925, 5.645], [10.428, 0.563, 8.864], [2.188, 8.61, 12.006], [9.02, 0.071, 9.505], [4.219, 6.012, 6.782], [7.773, 5.666, 7.877], [6.551, 6.678, 5.857], [0.916, 1.005, 11.47], [3.134, 4.203, 13.893], [10.325, 3.917, 9.894], [0.819, 9.331, 6.689], [8.376, 10.432, 16.559], [2.749, 7.837, 8.204], [1.814, 3.294, 6.124], [8.126, 7.062, 10.171], [2.364, 0.793, 12.098], [8.036, 7.177, 13.104], [3.604, 9.933, 13.859], [5.143, 5.19, 11.598], [6.019, 4.172, 6.512], [0.948, 5.666, 8.462], [7.832, 0.176, 10.644], [6.39, 0.174, 9.838], [9.992, 1.498, 7.611], [0.158, 10.061, 11.572], [1.41, 1.772, 5.713], [3.842, 3.234, 9.857], [2.364, 9.515, 6.238], [7.235, 5.285, 6.367], [5.984, 5.148, 12.92], [2.338, 3.515, 10.412], [0.776, 7.935, 9.786], [0.908, 3.736, 11.11], [5.432, 8.214, 16.336], [4.112, 3.984, 8.429], [5.928, 7.349, 8.377], [10.37, 1.303, 6.03], [5.978, 5.764, 10.297], [0.355, 2.451, 12.012], [1.483, 3.366, 7.722], [7.93, 9.285, 11.55], [4.296, 9.875, 11.118], [3.834, 8.25, 16.054], [4.808, 3.713, 11.037], [8.346, 4.826, 5.25], [10.062, 9.305, 18.679], [3.39, 5.231, 21.939], [10.389, 10.48, 21.936], [7.294, 4.741, 18.143], [6.889, 7.758, 21.749], [10.021, 5.603, 18.433], [1.552, 3.738, 19.433], [5.188, 5.196, 18.046], [5.209, 6.444, 20.092], [1.82, 9.936, 16.658], [8.733, 3.82, 20.122], [10.39, 3.757, 23.325], [8.694, 1.258, 19.95], [8.638, 2.463, 23.696], [5.216, 3.838, 19.572], [1.639, 1.094, 22.218], [7.268, 3.003, 14.946], [5.139, 7.716, 23.704], [3.39, 3.756, 23.321], [0.115, 1.21, 18.024], [5.141, 1.093, 22.219], [9.878, 1.701, 14.48], [1.639, 6.477, 20.109], [9.504, 3.348, 17.567], [3.388, 2.504, 21.735], [10.468, 7.456, 19.386], [5.128, 1.456, 20.16], [1.643, 4.903, 23.755], [3.389, 10.478, 21.933], [8.64, 6.349, 22.236], [1.639, 2.463, 23.689], [4.925, 8.963, 19.732], [3.524, 3.468, 15.684], [8.64, 10.16, 23.752], [10.39, 5.233, 21.943], [6.724, 7.793, 19.636], [10.389, 9.013, 23.331], [3.412, 7.649, 19.676], [3.449, 6.267, 18.175], [5.14, 2.462, 23.69], [10.382, 2.508, 21.737], [1.696, 5.209, 18.02], [5.14, 4.902, 23.754], [3.549, 0.121, 15.738], [10.381, 7.76, 21.75], [8.637, 7.717, 23.711], [5.191, 4.787, 16.063], [6.888, 2.506, 21.736], [6.919, 1.706, 17.977], [8.639, 1.096, 22.221], [6.835, 1.31, 15.849], [5.142, 6.345, 22.232], [6.891, 3.755, 23.324], [8.561, 7.028, 20.005], [3.533, 3.746, 17.792], [1.539, 4.272, 16.263], [7.05, 2.942, 19.637], [3.39, 9.011, 23.328], [6.892, 5.231, 21.941], [1.641, 10.158, 23.749], [10.27, 2.7, 19.598], [5.138, 10.158, 23.75], [1.637, 7.717, 23.703], [8.641, 4.904, 23.756], [8.495, 2.398, 13.369], [3.403, 2.555, 19.539], [6.89, 9.011, 23.33], [1.664, 1.281, 20.062], [1.64, 6.346, 22.233], [6.89, 10.478, 21.936], [3.387, 7.756, 21.747], [7.37, 9.562, 18.964], [10.022, 6.151, 13.788], [4.836, 1.778, 15.736], [1.773, 6.473, 14.039], [1.572, 7.939, 15.732], [2.361, 1.778, 15.532], [5.543, 9.919, 16.523], [8.815, 0.067, 18.329], [8.776, 5.493, 16.017], [3.664, 5.905, 11.95], [8.077, 1.45, 11.588], [5.886, 7.339, 17.696], [5.466, 0.133, 18.627], [3.363, 0.887, 18.179], [6.978, 5.197, 14.692], [1.604, 0.025, 18.483], [0.372, 2.357, 16.113], [8.204, 9.0, 14.697], [1.107, 7.159, 17.573], [10.1, 8.048, 14.907], [1.981, 9.04, 19.441], [6.527, 7.761, 15.253]]}, "structure_after_r2SCAN": {"cell_angstrom": [10.5, 10.5, 29.0], "elements": "O Si Si Si O O O Si O O O Si Si O Si O Si Si Si O Si O O Si O O O Si Si O O O O O Si O O Si O O Si O O O O Si O O Si O O O O Si O Si O O O Si Si O O Si O O O O O O O O O O O O O O O Hf O O O Hf O O O Hf O O Hf O Hf O O O O Hf O O O Hf O O Hf O O Hf Hf Hf O O O Hf O Hf O O O O O Hf Hf Hf Hf O O O Hf Hf O O Hf O O O Hf Hf Hf O Hf O O O Lu O O Lu O O Ti O O O O Lu O Lu Ti Lu Lu O O O O", "tags": "001111000001101110010001101001100011101001111100110101001111100011011110122121111112121212212111211222211221211221212212121221111222122211212221111111111111111111111", "positions_angstrom": [[3.377, 3.662, 5.921], [4.443, 4.417, 6.905], [6.994, 6.401, 9.153], [8.998, 4.609, 17.235], [1.144, 4.939, 12.062], [10.134, 7.546, 11.869], [4.053, 10.207, 8.369], [3.452, 9.07, 7.367], [10.32, 10.194, 5.734], [0.429, 7.787, 7.018], [9.6, 4.135, 7.232], [3.257, 9.807, 12.21], [4.82, 0.155, 9.73], [0.727, 4.237, 5.277], [2.591, 5.356, 12.871], [4.249, 1.644, 9.755], [0.767, 8.528, 11.237], [1.226, 7.245, 8.366], [0.24, 4.218, 8.351], [7.479, 0.329, 13.939], [5.361, 7.169, 6.849], [0.87, 9.965, 8.189], [9.397, 2.346, 5.244], [8.482, 7.654, 11.548], [0.926, 1.271, 9.884], [4.699, 8.564, 6.462], [8.914, 4.262, 13.179], [9.644, 3.925, 5.645], [10.428, 0.563, 8.864], [2.229, 8.553, 11.911], [9.058, -0.048, 9.459], [4.219, 6.012, 6.782], [7.773, 5.666, 7.877], [6.551, 6.678, 5.857], [0.979, 0.959, 11.469], [3.195, 4.068, 13.616], [10.326, 3.868, 9.876], [0.819, 9.331, 6.689], [8.51, 10.217, 16.285], [2.749, 7.837, 8.204], [1.814, 3.294, 6.124], [8.18, 7.042, 10.078], [2.444, 0.718, 12.044], [8.099, 6.994, 12.966], [3.734, 9.754, 13.732], [5.164, 5.164, 11.509], [6.019, 4.172, 6.512], [0.948, 5.666, 8.462], [7.865, 0.076, 10.571], [6.444, 0.068, 9.753], [9.992, 1.498, 7.611], [0.19, 10.036, 11.592], [1.41, 1.772, 5.713], [3.882, 3.186, 9.829], [2.364, 9.515, 6.238], [7.235, 5.285, 6.367], [5.967, 5.116, 12.845], [2.372, 3.433, 10.372], [0.749, 7.951, 9.747], [0.941, 3.672, 11.05], [5.518, 8.003, 16.079], [4.112, 3.984, 8.429], [5.928, 7.349, 8.377], [10.37, 1.303, 6.03], [6.032, 5.726, 10.248], [0.425, 2.411, 11.995], [1.483, 3.366, 7.722], [7.981, 9.205, 11.524], [4.374, 9.802, 11.048], [3.908, 8.096, 15.905], [4.847, 3.674, 10.999], [8.346, 4.826, 5.25], [10.263, 9.055, 18.397], [3.537, 4.86, 21.607], [10.536, 10.109, 21.604], [7.431, 4.518, 17.843], [7.035, 7.387, 21.416], [10.192, 5.268, 18.188], [1.696, 3.4, 19.122], [5.303, 4.903, 17.756], [5.357, 6.098, 19.753], [1.852, 9.796, 16.387], [8.848, 3.526, 19.832], [10.536, 3.386, 22.992], [8.826, 0.954, 19.66], [8.785, 2.092, 23.364], [5.331, 3.517, 19.262], [1.786, 0.723, 21.886], [7.397, 2.881, 14.788], [5.285, 7.345, 23.372], [3.537, 3.385, 22.989], [0.21, 0.947, 17.773], [5.288, 0.722, 21.886], [9.971, 1.494, 14.248], [1.796, 6.145, 19.783], [9.597, 3.075, 17.252], [3.535, 2.134, 21.403], [10.633, 7.165, 19.08], [5.267, 1.139, 19.848], [1.79, 4.532, 23.423], [3.536, 10.107, 21.6], [8.786, 5.978, 21.903], [1.785, 2.092, 23.357], [5.1, 8.633, 19.49], [3.638, 3.267, 15.371], [8.786, 9.789, 23.42], [10.537, 4.862, 21.611], [6.89, 7.446, 19.313], [10.535, 8.642, 22.999], [3.572, 7.343, 19.356], [3.572, 5.977, 17.852], [5.286, 2.091, 23.358], [10.529, 2.137, 21.405], [1.83, 4.913, 17.732], [5.287, 4.531, 23.422], [3.676, -0.04, 15.6], [10.527, 7.389, 21.417], [8.783, 7.346, 23.378], [5.289, 4.572, 15.777], [7.035, 2.135, 21.404], [7.052, 1.406, 17.733], [8.786, 0.725, 21.889], [6.948, 1.168, 15.619], [5.288, 5.974, 21.9], [7.038, 3.384, 22.991], [8.725, 6.72, 19.674], [3.657, 3.459, 17.482], [1.649, 4.0, 15.973], [7.167, 2.644, 19.357], [3.536, 8.64, 22.995], [7.038, 4.86, 21.608], [1.787, 9.787, 23.417], [10.388, 2.431, 19.299], [5.285, 9.787, 23.418], [1.783, 7.346, 23.37], [8.788, 4.533, 23.424], [8.585, 2.285, 13.196], [3.553, 2.228, 19.197], [7.036, 8.64, 22.998], [1.826, 0.936, 19.744], [1.786, 5.975, 21.9], [7.037, 10.107, 21.604], [3.534, 7.385, 21.415], [7.546, 9.216, 18.656], [10.09, 5.991, 13.678], [4.968, 1.601, 15.484], [1.872, 6.37, 13.912], [1.633, 7.826, 15.514], [2.506, 1.57, 15.221], [5.706, 9.694, 16.253], [8.952, -0.214, 18.043], [8.964, 5.336, 15.782], [3.69, 5.901, 11.792], [8.109, 1.397, 11.432], [5.987, 7.083, 17.398], [5.638, -0.218, 18.366], [3.522, 0.564, 17.852], [7.08, 5.112, 14.514], [1.668, -0.29, 18.231], [0.523, 2.051, 15.869], [8.263, 8.866, 14.445], [1.209, 6.874, 17.28], [10.152, 7.929, 14.723], [2.132, 8.708, 19.141], [6.593, 7.545, 14.981]]}, "run_times": ["melt and quench of 2 cells with the learned potential PET-MAD, 64 runs (165 atoms): 2,186 to 5,502 s each on 4 vCPUs (AMD EPYC, Intel Xeon).", "r²SCAN relaxation, 128 runs (165 atoms): 105 to 862 s each on 16 vCPUs (AMD EPYC, Intel Xeon).", "HSE06 single point, 4 runs (165 atoms): 472 to 562 s each on 16 vCPUs (AMD EPYC)."]}